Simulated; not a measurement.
{"series": "adsorption of a growth species, as the face changes (reaction: As₄(g) → As₄*; crystal: GaAs; cover: none)", "what_changes": "the face", "about": "These values are gathered from the members' own records, and the series may have further members that aren't given here. A pair of members is compared in the methods that have both. The methods disagree on it if two put it in opposite orders, each by more than any stated margin, and it's otherwise too close to tell if one is within that margin. Signs are counted likewise. A percentage is null where the mean size is within the margin. Agreement between methods doesn't show that they're right.", "quantities": [{"quantity": "the adsorption energy, in eV", "methods_and_checks": ["Plane-wave PAW DFT on slabs in the DFT code, with no zero-point terms. A learned potential proposed the structures, r²SCAN+rVV10 converged them, and any other method is a single point on those. This sort of step hasn't been checked against measurements. Where 17 of our saddles' energies from the gas were set against experiments, mostly for small molecules on silicon and metals, r²SCAN+rVV10 was off by 0.38 eV on average (70% of their mean size), and too low in 16. On the same structures the error was 0.30 eV (55%) in rev-vdW-DF2, 0.28 eV (51%) in RPBE. RPBE has no dispersion term, so can put a state that dispersion binds, as it does a large adsorbed molecule, far too high. The methods' agreement is therefore also counted without it."], "members": [{"member": "(001)-c(4×4)α", "r²SCAN+rVV10": -1.03, "HSE06-D3(BJ)": -1.59, "rev-vdW-DF2": -0.95, "RPBE": 0.08}, {"member": "(001)-c(4×4)β", "r²SCAN+rVV10": -0.58, "HSE06-D3(BJ)": -0.98, "rev-vdW-DF2": -0.55, "RPBE": 0.25, "ωB97M-V": -0.66}, {"member": "(001)-β2(2×4)", "r²SCAN+rVV10": -0.9, "HSE06-D3(BJ)": -1.42, "rev-vdW-DF2": -0.85, "RPBE": 0.1, "ωB97M-V": -0.85}, {"member": "(110)", "r²SCAN+rVV10": -0.72, "HSE06-D3(BJ)": -1.15, "rev-vdW-DF2": -0.68, "RPBE": 0.17, "ωB97M-V": -0.75}, {"member": "(111)A-2×2", "r²SCAN+rVV10": -0.63, "HSE06-D3(BJ)": -0.99, "rev-vdW-DF2": -0.59, "RPBE": 0.16, "ωB97M-V": -0.72}, {"member": "(111)B-2×2", "r²SCAN+rVV10": -0.54, "HSE06-D3(BJ)": -0.97, "rev-vdW-DF2": -0.53, "RPBE": 0.27, "ωB97M-V": -0.62}], "agreement": {"margin": 0.03, "all methods but RPBE": {"on_each_member's_sign": {"agree": 6, "disagree": 0}, "on_each_pair's_order": {"agree": 11, "disagree": 0, "too_close_to_tell": 4}}, "all methods": {"on_each_member's_sign": {"agree": 0, "disagree": 6}, "on_each_pair's_order": {"agree": 10, "disagree": 0, "too_close_to_tell": 5}}, "HSE06-D3(BJ) against r²SCAN+rVV10": {"on_each_member's_sign": {"agree": 6, "disagree": 0}, "on_each_pair's_order": {"agree": 12, "disagree": 0, "too_close_to_tell": 3}, "mean_difference": -0.45, "mean_absolute_difference_as_percent_of_the_mean_size": 61.4, "mean_absolute_difference_in_changes_between_members_as_percent_of_their_mean_size": 38.9}, "rev-vdW-DF2 against r²SCAN+rVV10": {"on_each_member's_sign": {"agree": 6, "disagree": 0}, "on_each_pair's_order": {"agree": 14, "disagree": 0, "too_close_to_tell": 1}, "mean_difference": 0.0417, "mean_absolute_difference_as_percent_of_the_mean_size": 5.7, "mean_absolute_difference_in_changes_between_members_as_percent_of_their_mean_size": 11.7}, "ωB97M-V against r²SCAN+rVV10": {"on_each_member's_sign": {"agree": 5, "disagree": 0}, "on_each_pair's_order": {"agree": 9, "disagree": 0, "too_close_to_tell": 1}, "mean_difference": -0.046, "mean_absolute_difference_as_percent_of_the_mean_size": 9.8, "mean_absolute_difference_in_changes_between_members_as_percent_of_their_mean_size": 38.4}, "RPBE against r²SCAN+rVV10": {"on_each_member's_sign": {"agree": 0, "disagree": 6}, "on_each_pair's_order": {"agree": 12, "disagree": 0, "too_close_to_tell": 3}, "mean_difference": 0.905, "mean_absolute_difference_as_percent_of_the_mean_size": 123.4, "mean_absolute_difference_in_changes_between_members_as_percent_of_their_mean_size": 63.7}}}]}